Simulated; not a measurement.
{"formula": "BaSc2S4", "space_group": "Cmcm", "property": "Bader charges", "method": {"name": "r²SCAN, with Bader's analysis of the density", "program": "our DFT code", "known_error": "In our tests on over 100 crystals, our DFT code's and VASP's mean charges of an element differed by 0.01 e in the median, and by about 0.3 e at most, in perchlorates, where our DFT code's match a calculation with all the electrons."}, "notes": ["Sites are numbered by element in the order of the structure's list, and are given only where an element's atoms differ by 0.05 e or more.", "A Bader charge is not an oxidation state: in a salt it's usually smaller, and in an alloy it also counts how the atoms share the space.", "Our own script averages the atoms' charges, and gives any maximum of the density on a bond between two like atoms of a non-metal or metalloid to those atoms.", "The remaining notes are on the crystal's structure and ground state.", "The gap in r²SCAN is typically 20 to 30% too narrow, by our tests."], "caution": "The crystal's structure or ground state is in some doubt; see the notes after the results.", "values": {"mean_charges_e": {"Ba": 1.47, "Sc": 1.89, "S": -1.31}, "charges_of_unlike_sites_e": {"S1": -1.38, "S2": -1.28, "S3": -1.29}, "mean_basin_volumes_Å3": {"Ba": 24.7, "Sc": 10.4, "S": 28.6}}, "structure": {"cell": {"a": 3.881, "b": 12.588, "c": 13.099}, "sites": [["Ba", "4c", 0, 0.1087, 0.25], ["Sc", "8f", 0, 0.3642, 0.0658], ["S", "4a", 0, 0, 0], ["S", "4c", 0, 0.4208, 0.25], ["S", "8f", 0, 0.2649, 0.6053]], "relaxed_in": "r²SCAN", "starting_structure": "a calculated one from the Alexandria database"}, "ground_state": {"method": "r²SCAN", "program": "our DFT code", "energy_above_hull_meV_per_atom": 37, "magnetic_order": "none"}, "notes_on_the_results": {"notes": ["The remaining notes are on the crystal's structure and ground state.", "The crystal lies 37 meV per atom above another structure of this formula, one built by analogy with a form of SrSc₂S₄, in space group Pnma."]}, "run_times": {"this_property": ["Our DFT code, r²SCAN single point with Bader charges (14 atoms, 180 k-points): 24 s on 4 vCPUs (AMD EPYC)."]}}